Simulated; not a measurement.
{"formula": "EuZn2Sn2", "space_group": "P2_1/m", "property": "relaxed structure and formation energy", "method": {"name": "r²SCAN", "program": "dft", "known_error": "On alloys and other crystals with few anions or none in our tests, it missed measured formation enthalpies by 0.05 eV per atom and volumes by 1.5% on average. Its competing phases and elements may have used one too. Put on one zero, their energies agreed within 0.13 meV per atom in nine of ten, but about one magnetic run in fifty ended in another state."}, "notes": ["A learned potential took the relaxation's first steps, and DFT finished it. No distortion of lower symmetry was looked for, except any that an order of spins or orbitals brings, so the crystal may be unstable against one.", "The values with spin–orbit coupling rest on a further run, with no atom moved and the spins started along c. All the others leave it out.", "The hull is built from a list of measured and predicted phases of these elements, in the same method. Most of those were relaxed by a learned potential and then loosely by DFT, which in a few left the potential's cell as it was.", "The states at the Fermi level are averaged over about 0.1 eV.", "A label such as Zn1 counts that element's sites, in the structure's order.", "So a metal's formation energy can be about 0.1 eV too high for each Sn atom, as our fit to measured intermetallics also finds, with a wide scatter. That changes its energy above the hull only where elemental Sn is a competing phase.", "r²SCAN can choose the wrong magnetic order in a metal."], "caution": "Some of these results are doubtful; see the notes after them.", "values": {"formation_energy_eV_per_atom": -0.399, "energy_above_hull_meV_per_atom": 11, "cohesive_energy_eV_per_atom": 2.73, "band_gap_eV": 0.0, "states_at_fermi_level_per_eV_per_atom": 0.19, "unenhanced_sommerfeld_coefficient_mJ_per_K2_per_mol_of_atoms": 0.46, "density_g_per_cm3": 7.33, "volume_Å3_per_atom": 23.56, "magnetic_order": "antiferromagnetic", "kind_of_order_is_decided_in_this_method": false, "net_moment_μB_per_formula_unit": 0.0, "formation_energy_with_spin_orbit_eV_per_atom": -0.399, "band_gap_with_spin_orbit_eV": 0.0, "states_at_fermi_level_with_spin_orbit_per_eV_per_atom": 0.21, "dimensions_of_bonding": 3, "is_polar": false, "nearest_neighbours_Å": {"Zn–Sn": 2.59, "Eu–Zn": 3.41}, "neighbours": {"Eu": "8 Zn at 3.41 to 3.90 Å and 8 Sn at 3.44 to 3.73 Å [1 more Sn at 4.26 Å]", "Zn1": "5 Sn at 2.59 to 2.79 Å and 4 Eu (2 at 3.43 and 2 at 3.54 Å)", "Zn2": "4 Sn (1 at 2.72, 2 at 2.74 and 1 at 2.76 Å), 2 Zn at 2.93 Å and 4 Eu (1 at 3.41, 2 at 3.56 and 1 at 3.90 Å) [2 more Zn at 3.58 Å]", "Sn1": "5 Zn at 2.59 to 2.76 Å and 4 Eu (2 at 3.44 and 2 at 3.56 Å) [1 more Eu at 4.26 Å]", "Sn2": "4 Zn (2 at 2.76, 1 at 2.77 and 1 at 2.79 Å), 4 Sn (2 at 3.22 and 2 at 3.26 Å) and 4 Eu (2 at 3.59, 1 at 3.66 and 1 at 3.73 Å) [distorted cuboctahedron]"}, "lowest_mixture_of_other_formulas": [{"formula": "EuSn3", "space_group": "Pm-3m", "share_of_atoms": 0.453, "formation_energy_eV_per_atom": -0.473, "structure_is_from": "the Materials Project"}, {"formula": "Eu4Zn51", "space_group": "R-3", "share_of_atoms": 0.367, "formation_energy_eV_per_atom": -0.227, "structure_is_from": "the Materials Project"}, {"formula": "EuZnSn", "space_group": "P6_3mc", "share_of_atoms": 0.18, "formation_energy_eV_per_atom": -0.626, "structure_is_by_analogy": true}], "energy_above_that_mixture_meV_per_atom": 11}, "structure": {"cell": {"a": 4.664, "b": 4.506, "c": 11.212, "beta": 90.95}, "sites": [["Eu", "2e", 0.2264, 0.25, 0.2474], ["Zn", "2e", 0.2501, 0.25, 0.6386], ["Zn", "2e", 0.7987, 0.25, 0.9978], ["Sn", "2e", 0.2976, 0.25, 0.8694], ["Sn", "2e", 0.7471, 0.25, 0.5032]], "relaxed_in": "r²SCAN", "before_relaxation": {"source": "a calculated one from the Materials Project", "space_group": "P2_1/m", "cell": {"a": 4.637, "b": 4.585, "c": 11.33, "beta": 90.74}, "sites": [["Eu", "2e", 0.2406, 0.25, 0.2459], ["Zn", "2e", 0.2395, 0.25, 0.6393], ["Zn", "2e", 0.7797, 0.25, 0.9992], ["Sn", "2e", 0.279, 0.25, 0.8676], ["Sn", "2e", 0.7423, 0.25, 0.5005]]}}, "notes_on_the_results": {"notes": ["The formation energy is relative to distorted bcc Eu (antiferromagnetic in r²SCAN), hcp Zn and grey Sn.", "Another structure of this formula, one from the Materials Project in space group P4/nmm, lies 3 meV per atom above the crystal, which counts as a tie, and has nearly the same volume.", "The relaxed crystal is itself among the listed phases, one from the Materials Project, and the Materials Project or the COD lists a sample in its space group.", "The magnetic order is undecided, since the lowest states are too close to rank with confidence.", "Its electrons could fill whole bands, but these overlap the next by at least 0.71 eV."]}, "run_times": {"relaxation_and_ground_state": ["The learned potential PET-OMat, first guess at the structure, which DFT may not use (10 atoms): 13 s on 4 vCPUs (Intel Xeon).", "r²SCAN single point (10 atoms, 36 k-points, spin-polarised): 16 s on 4 vCPUs (AMD EPYC).", "r²SCAN single point, 29 runs (spin-polarised): from 11 s (10 atoms, 200 k-points, light settings) to 54 s (20 atoms, 216 k-points) on 16 vCPUs (AMD EPYC), summing to 10 min.", "r²SCAN relaxation, 8 runs (spin-polarised): from 45 s (10 atoms, 168 k-points, 10 steps) to 2.9 min (10 atoms, 432 k-points, 10 steps) on 16 vCPUs (AMD EPYC), summing to 13 min.", "r²SCAN single point with band energies (20 atoms, 216 k-points, bands at 148 k-points, spin-polarised): 1.7 min on 16 vCPUs (AMD EPYC).", "r²SCAN single point with density of states (20 atoms, 50 k-points, 400-point k-mesh for the density of states, spin-polarised): 64 s on 16 vCPUs (AMD EPYC).", "r²SCAN+SOC single point with density of states (20 atoms, 50 k-points, 400-point k-mesh for the density of states): 24 min on 16 vCPUs (AMD EPYC).", "Together these used 13 vCPU-hours."]}}